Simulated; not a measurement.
{"material": "Al(111) on YF₃(010) (β-YF₃ structure)", "family": "metal films on oxides and halides", "design": {"metal": "Al(111)", "substrate": "YF3(010)"}, "interface": "Al(111) on YF₃(010) (β-YF₃ structure)", "metal_structure": "fcc", "model": "A clean film on a clean face, at 0 K. It is strained to a common cell with at least six of its atoms to a layer, and never to a smaller one or a multiple of that, even where the two lattices match, so it usually meets the face at many different sites. The work of adhesion is the work to part them, or twice the metal's surface energy if that is less. The contact angle follows from it by the Young–Dupré equation.", "method": "r²SCAN+rVV10 with PAW at 450 eV, in the DFT code. The learned potential PET-MAD searched for the face's reconstruction and the film's placing, and DFT relaxed the lowest that it found, with the ceramic's lower half held and the film's outer layers rigid. There is no dipole correction. Each material's crystal and surface energy, and an insulator's band edges, were calculated once beforehand, and aren't among this design's timed runs.", "check_against_measurements": {"summary": "The work of adhesion was compared with published wetting, mostly read at second hand (Harding 1970, Ogino 1973, Li 1992, Gladkikh 2015, and others). Nearly all is of liquid drops, whose works were divided by 0.78, the median ratio of the liquids' measured tensions to the calculated surface energies. On 46 pairs, changes were 0.73 J/m² off, against 0.84 for predicting none, but changes of substrate alone were no better than predicting none, and Fe, Co and Ni on silica came out about 1 J/m² too low. So the least change is supported only for a change of metal. A single contact angle, fitted to all pairs, does better, at 0.60. Pairs that reacted in the laboratory were left out, though some are allowed here, such as Ti on MgO. The angle was not scored, and the height and the barrier are unchecked. Three pairs that were found later, on Y₂O₃ and BaTiO₃, were missed by 0.4 to 0.6 J/m², and leave those figures nearly as they are. Only 16 of the listed crystals were compared, so the rest are unchecked, as are films of Sb, Bi and compounds.", "properties": {"work of adhesion": {"bar": "missed, with an error in a change of 0.73 J/m² where at most 0.45 was allowed, and 73% of signs right where 80% were needed", "least_change_taken_as_resolved": "0.8 J/m²"}}, "failed": {"a work of adhesion's change between two substrates": "an error in a change of 0.68 J/m², against a bar of 0.45 and 0.60 for predicting no change"}}, "known_limit": "The work to part is the strained film's, while the metal's surface energy is the unstrained one. The contact angle, the cap on the work of adhesion and any interface energy therefore mix the two, and may be biased where the strain changes the film's area by over 5%, as it does in this cell. The size of that bias wasn't calculated.", "work_of_adhesion_J_per_m2": 0.27, "work_to_part_J_per_m2": 0.27, "work_to_part_before_sides_relax_J_per_m2": 0.51, "work_to_part_by_PET_MAD_J_per_m2": 0.23, "given_back_as_sides_relax_J_per_m2": {"film": 0.03, "ceramic": 0.2}, "contact_angle_degrees": 138, "metal_surface_energy_J_per_m2": 1.03, "ceramic_surface_energy_mean_of_both_faces_J_per_m2": 0.81, "first_layer_above_highest_ceramic_atom_angstrom": 2.12, "first_layer_to_nearest_ceramic_atom": {"Al–F": {"least_angstrom": 2.0, "mean_angstrom": 2.79, "film_atoms": 11, "film_atoms_near_the_least": 4, "near_means_within_angstrom": 0.35}, "Al–Y": {"least_angstrom": 3.66, "mean_angstrom": 3.83, "film_atoms": 11, "film_atoms_near_the_least": 10, "near_means_within_angstrom": 0.35}}, "in_the_top_angstrom_of_a_cell_of_the_bare_face": "2 F", "area_angstrom2": 83.0, "film_principal_strains": [0.0634, 0.0296], "angle_as_laid_between_film_shortest_in_plane_bond_and_face_shortest_repeat_degrees": 22.7, "k_mesh": [3, 3, 1], "electron_barrier_with_HSE06_edges_eV": 2.96, "ceramic_HSE06_gap_on_its_mesh_eV": 10.32, "barrier_range_over_the_middle_atoms_eV": 0.27, "barrier_definition": "The bulk's HSE06 conduction edge, lined up on the electrostatic potential at the slab's middle atoms, less the slab's r²SCAN+rVV10 Fermi level. The range is the span of those atoms' line-ups. That span is between single sites of a thin, relaxed slab, and isn't the mean's error. In 173 test designs the innermost atoms alone moved the mean by at most about 0.25 eV.", "bulk_HSE06_and_r2SCAN_edges_seconds_on_16_CPUs": 31, "crystals": ["YF₃ is indexed in Pnma, with a = 6.364 Å, b = 6.838 Å, c = 4.347 Å, as DFT relaxed it. It started from the Crystallography Open Database's entry 4124705, which PET-MAD relaxed first."], "structure_relaxed_by_PET_MAD": {"cell_angstrom": [[4.347, 6.364, 0.0], [-8.694, 6.364, 0.0], [0.0, 0.0, 32.955]], "elements": ["F", "F", "F", "F", "F", "F", "Y", "Y", "Y", "Y", "Y", "Y", "F", "F", "F", "F", "F", "F", "F", "F", "F", "F", "F", "F", "F", "F", "F", "F", "F", "F", "Y", "Y", "Y", "Y", "Y", "Y", "F", "F", "F", "F", "F", "F", "F", "F", "F", "F", "F", "F", "F", "F", "F", "F", "F", "F", "Y", "Y", "Y", "Y", "Y", "Y", "F", "F", "F", "F", "F", "F", "F", "F", "F", "F", "F", "F", "F", "F", "F", "F", "F", "F", "Y", "Y", "Y", "Y", "Y", "Y", "F", "F", "F", "F", "F", "F", "F", "F", "F", "F", "F", "F", "Al", "Al", "Al", "Al", "Al", "Al", "Al", "Al", "Al", "Al", "Al", "Al", "Al", "Al", "Al", "Al", "Al", "Al", "Al", "Al", "Al", "Al", "Al", "Al", "Al", "Al", "Al", "Al", "Al", "Al", "Al", "Al", "Al", "Al", "Al", "Al", "Al", "Al", "Al", "Al", "Al", "Al", "Al", "Al"], "positions_angstrom": [[-0.607, 7.376, 5.5], [-4.954, 7.376, 5.5], [-0.607, 1.011, 5.5], [-1.57, 10.558, 5.5], [2.777, 4.194, 5.5], [-1.57, 4.194, 5.5], [-4.697, 5.563, 6.757], [-4.697, 11.927, 6.757], [-0.35, 5.563, 6.757], [-1.827, 8.745, 6.757], [-6.174, 8.745, 6.757], [-1.827, 2.38, 6.757], [-3.895, 9.683, 6.714], [0.452, 3.318, 6.714], [-3.895, 3.318, 6.714], [-2.629, 6.5, 6.714], [-6.976, 6.5, 6.714], [1.718, 6.5, 6.714], [-1.617, 10.6, 8.074], [2.73, 4.236, 8.074], [-1.617, 4.236, 8.074], [-0.559, 7.418, 8.074], [-4.906, 7.418, 8.074], [-0.559, 1.054, 8.074], [-2.703, 8.503, 8.891], [-7.05, 8.503, 8.891], [-2.703, 2.139, 8.891], [-3.82, 11.685, 8.892], [0.527, 5.321, 8.892], [-3.82, 5.321, 8.892], [-4.066, 7.196, 10.19], [0.281, 0.831, 10.19], [0.281, 7.196, 10.19], [-2.457, 10.378, 10.19], [1.89, 4.013, 10.19], [-2.456, 4.013, 10.19], [-0.378, 9.407, 10.198], [-4.725, 9.407, 10.198], [-0.378, 3.042, 10.198], [-6.144, 6.225, 10.198], [2.55, 6.225, 10.198], [-1.797, 6.225, 10.198], [-3.833, 11.672, 11.468], [0.514, 5.308, 11.468], [-3.833, 5.308, 11.468], [-2.687, 8.49, 11.468], [-7.034, 8.49, 11.468], [-2.687, 2.126, 11.468], [-0.488, 7.422, 12.416], [-4.863, 7.422, 12.388], [-0.494, 1.019, 12.41], [-1.671, 10.596, 12.4], [2.675, 4.215, 12.415], [-1.68, 4.224, 12.391], [-4.584, 5.529, 13.588], [-4.588, 11.828, 13.624], [-0.276, 5.501, 13.609], [-1.906, 8.704, 13.639], [-6.28, 8.677, 13.626], [-1.922, 2.297, 13.594], [-3.949, 9.666, 13.674], [0.348, 3.28, 13.681], [-3.985, 3.288, 13.672], [-2.535, 6.503, 13.641], [-6.884, 6.469, 13.713], [1.784, 6.446, 13.672], [-1.597, 10.636, 14.952], [2.713, 4.162, 15.01], [-1.68, 4.2, 14.948], [-0.594, 7.348, 15.02], [-4.818, 7.468, 14.962], [-0.55, 0.921, 14.972], [-2.693, 8.658, 15.958], [-7.156, 8.445, 15.816], [-2.696, 2.032, 15.736], [-3.784, 11.575, 15.976], [0.5, 5.263, 15.848], [-3.785, 5.359, 15.741], [-4.011, 7.254, 17.086], [0.17, 0.777, 17.064], [0.322, 7.114, 17.089], [-2.068, 10.606, 17.12], [1.799, 3.889, 17.083], [-2.519, 3.951, 17.022], [-0.322, 9.258, 17.063], [-5.015, 9.211, 17.377], [-0.436, 3.065, 17.067], [-6.146, 6.488, 17.075], [2.551, 6.058, 17.222], [-1.842, 6.232, 17.309], [-3.474, 11.801, 18.564], [0.49, 5.21, 18.494], [-4.227, 5.137, 18.086], [-2.722, 8.882, 18.515], [-7.468, 8.472, 18.591], [-2.581, 2.042, 18.198], [-2.818, 8.935, 20.446], [-3.181, 11.874, 20.526], [-5.816, 13.157, 20.792], [-0.036, 7.901, 20.772], [-0.754, 13.6, 20.736], [-3.488, 14.859, 20.53], [-6.169, 16.104, 20.748], [-0.488, 10.703, 20.766], [-5.526, 10.217, 20.771], [-3.842, 17.856, 20.464], [1.992, 12.488, 20.764], [-1.715, 7.739, 22.943], [-2.141, 10.598, 22.944], [-4.811, 11.766, 22.937], [-7.598, 12.917, 22.941], [0.275, 12.308, 22.941], [-2.5, 13.502, 22.903], [-5.197, 14.688, 22.948], [0.716, 9.441, 22.938], [-0.091, 15.218, 22.927], [-2.892, 16.404, 22.918], [-5.579, 17.579, 22.954], [-0.618, 6.38, 25.152], [-1.014, 9.273, 25.152], [-3.78, 10.43, 25.152], [-6.546, 11.588, 25.152], [1.357, 11.009, 25.152], [-1.409, 12.166, 25.152], [-4.175, 13.323, 25.152], [-6.941, 14.48, 25.152], [0.962, 13.902, 25.152], [-1.804, 15.059, 25.152], [-4.57, 16.216, 25.152], [-2.726, 9.08, 27.455], [-3.121, 11.973, 27.455], [-5.887, 13.13, 27.455], [0.04, 7.923, 27.455], [-0.75, 13.709, 27.455], [-3.516, 14.866, 27.455], [-6.282, 16.023, 27.455], [-0.355, 10.816, 27.455], [-5.492, 10.238, 27.455], [-3.912, 17.759, 27.455], [2.016, 12.552, 27.455]]}, "structure_relaxed_by_DFT": {"cell_angstrom": [[4.347, 6.364, 0.0], [-8.694, 6.364, 0.0], [0.0, 0.0, 32.955]], "elements": ["F", "F", "F", "F", "F", "F", "Y", "Y", "Y", "Y", "Y", "Y", "F", "F", "F", "F", "F", "F", "F", "F", "F", "F", "F", "F", "F", "F", "F", "F", "F", "F", "Y", "Y", "Y", "Y", "Y", "Y", "F", "F", "F", "F", "F", "F", "F", "F", "F", "F", "F", "F", "F", "F", "F", "F", "F", "F", "Y", "Y", "Y", "Y", "Y", "Y", "F", "F", "F", "F", "F", "F", "F", "F", "F", "F", "F", "F", "F", "F", "F", "F", "F", "F", "Y", "Y", "Y", "Y", "Y", "Y", "F", "F", "F", "F", "F", "F", "F", "F", "F", "F", "F", "F", "Al", "Al", "Al", "Al", "Al", "Al", "Al", "Al", "Al", "Al", "Al", "Al", "Al", "Al", "Al", "Al", "Al", "Al", "Al", "Al", "Al", "Al", "Al", "Al", "Al", "Al", "Al", "Al", "Al", "Al", "Al", "Al", "Al", "Al", "Al", "Al", "Al", "Al", "Al", "Al", "Al", "Al", "Al", "Al"], "positions_angstrom": [[-0.607, 7.376, 5.5], [-4.954, 7.376, 5.5], [-0.607, 1.011, 5.5], [-1.57, 10.558, 5.5], [2.777, 4.194, 5.5], [-1.57, 4.194, 5.5], [-4.697, 5.563, 6.757], [-4.697, 11.927, 6.757], [-0.35, 5.563, 6.757], [-1.827, 8.745, 6.757], [-6.174, 8.745, 6.757], [-1.827, 2.38, 6.757], [-3.895, 9.683, 6.714], [0.452, 3.318, 6.714], [-3.895, 3.318, 6.714], [-2.629, 6.5, 6.714], [-6.976, 6.5, 6.714], [1.718, 6.5, 6.714], [-1.617, 10.6, 8.074], [2.73, 4.236, 8.074], [-1.617, 4.236, 8.074], [-0.559, 7.418, 8.074], [-4.906, 7.418, 8.074], [-0.559, 1.054, 8.074], [-2.703, 8.503, 8.891], [-7.05, 8.503, 8.891], [-2.703, 2.139, 8.891], [-3.82, 11.685, 8.892], [0.527, 5.321, 8.892], [-3.82, 5.321, 8.892], [-4.066, 7.196, 10.19], [0.281, 0.831, 10.19], [0.281, 7.196, 10.19], [-2.457, 10.378, 10.19], [1.89, 4.013, 10.19], [-2.456, 4.013, 10.19], [-0.378, 9.407, 10.198], [-4.725, 9.407, 10.198], [-0.378, 3.042, 10.198], [-6.144, 6.225, 10.198], [2.55, 6.225, 10.198], [-1.797, 6.225, 10.198], [-3.833, 11.672, 11.468], [0.514, 5.308, 11.468], [-3.833, 5.308, 11.468], [-2.687, 8.49, 11.468], [-7.034, 8.49, 11.468], [-2.687, 2.126, 11.468], [-0.497, 7.434, 12.359], [-4.876, 7.433, 12.325], [-0.505, 1.031, 12.353], [-1.666, 10.606, 12.348], [2.687, 4.227, 12.354], [-1.668, 4.241, 12.33], [-4.602, 5.566, 13.59], [-4.608, 11.857, 13.637], [-0.29, 5.532, 13.611], [-1.892, 8.73, 13.65], [-6.261, 8.705, 13.629], [-1.902, 2.332, 13.593], [-3.943, 9.694, 13.613], [0.357, 3.309, 13.613], [-3.98, 3.318, 13.604], [-2.546, 6.536, 13.561], [-6.895, 6.495, 13.646], [1.779, 6.474, 13.608], [-1.585, 10.653, 14.911], [2.702, 4.195, 14.935], [-1.672, 4.229, 14.886], [-0.609, 7.361, 14.966], [-4.824, 7.485, 14.892], [-0.564, 0.969, 14.916], [-2.706, 8.658, 15.872], [-7.161, 8.471, 15.737], [-2.741, 2.07, 15.643], [-3.78, 11.61, 15.855], [0.508, 5.291, 15.772], [-3.747, 5.393, 15.657], [-4.018, 7.273, 17.097], [0.172, 0.787, 17.038], [0.321, 7.114, 17.082], [-2.093, 10.607, 17.095], [1.788, 3.902, 17.054], [-2.528, 3.968, 16.997], [-0.341, 9.252, 17.0], [-5.001, 9.25, 17.216], [-0.451, 3.076, 16.951], [-6.148, 6.493, 16.963], [2.561, 6.057, 17.109], [-1.853, 6.241, 17.232], [-3.505, 11.799, 18.426], [0.475, 5.201, 18.389], [-4.267, 5.135, 17.952], [-2.739, 8.886, 18.419], [-7.445, 8.489, 18.455], [-2.532, 2.029, 18.057], [-2.798, 8.993, 20.411], [-3.184, 11.892, 20.49], [-5.839, 13.144, 20.652], [0.006, 7.897, 20.642], [-0.758, 13.61, 20.607], [-3.491, 14.857, 20.485], [-6.219, 16.056, 20.648], [-0.448, 10.73, 20.663], [-5.495, 10.21, 20.656], [-3.865, 17.779, 20.443], [2.002, 12.498, 20.636], [-1.722, 7.738, 22.826], [-2.129, 10.592, 22.846], [-4.826, 11.764, 22.847], [-7.604, 12.896, 22.828], [0.278, 12.32, 22.845], [-2.501, 13.494, 22.806], [-5.207, 14.664, 22.859], [0.692, 9.441, 22.849], [-0.09, 15.209, 22.833], [-2.885, 16.391, 22.823], [-5.592, 17.566, 22.847], [-0.624, 6.367, 25.036], [-1.019, 9.26, 25.036], [-3.785, 10.417, 25.036], [-6.551, 11.574, 25.036], [1.352, 10.996, 25.036], [-1.414, 12.153, 25.036], [-4.18, 13.31, 25.036], [-6.947, 14.467, 25.036], [0.957, 13.889, 25.036], [-1.809, 15.046, 25.036], [-4.576, 16.203, 25.036], [-2.732, 9.067, 27.339], [-3.127, 11.96, 27.339], [-5.893, 13.117, 27.339], [0.035, 7.91, 27.339], [-0.756, 13.696, 27.339], [-3.522, 14.853, 27.339], [-6.288, 16.01, 27.339], [-0.36, 10.803, 27.339], [-5.498, 10.224, 27.339], [-3.917, 17.746, 27.339], [2.01, 12.539, 27.339]]}, "run_times": ["search of a film's placings with PET-MAD (140 atoms): 105 s on 16 vCPUs (AMD EPYC).", "r²SCAN+rVV10 relaxation of a slab, 5 runs (44 to 140 atoms): 52 to 477 s each on 16 vCPUs (AMD EPYC).", "r²SCAN+rVV10 levels of a slab (140 atoms): 74 s on 16 vCPUs (AMD EPYC)."]}